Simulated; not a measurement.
{"formula": "Ba5Sb2", "space_group": "C2/c", "property": "Mössbauer parameters", "of": {"nucleus": "121Sb"}, "method": {"name": "r²SCAN+rVV10", "program": "dft", "known_error": "In our tests its isomer shifts missed 16 measured ones by 0.5 mm/s on average, and its quadrupole couplings missed 83 measured ones of various elements, three of them Sb's, by 10% in the median."}, "notes": ["The parameters are for atoms at rest. Velocities are for the γ ray of 37.13 keV. The coupling is eQVzz, for the ground level's tabulated quadrupole moment Q of −543 mb (Stone, IAEA, INDC(NDS)-0833, 2021).", "The hyperfine field rests on the calculated magnetic order, leaves out its orbital and dipolar parts, and isn't given as a value. At Sb in Pd₂MnSb it was 15% too large (Phys. Rev. C 13, OSTI 7362589).", "The isomer shift is against InSb, from the density at the nucleus by a straight line that is fitted to the measured shifts of 16 sites. In our tests that line put InSb itself at +0.47 mm/s, and not at zero. How well it ranks similar crystals hasn't been tested.", "Spin–orbit coupling is left out, which can move the gradients at and beside Sb. In our tests it moved some heavy elements' by next to nothing, and Bi's in Bi₂Se₃ by over half.", "The gradients are those of the magnetic state, whose order, uneven filling of the orbitals or slight distortion can give a site a gradient or an asymmetry that the structure's symmetry forbids.", "Where the asymmetry is near 1, the signs and Vzz's axis say little.", "A range runs over a site's atoms, which the magnetic state makes differ.", "The remaining notes are on the crystal's structure and ground state.", "r²SCAN+rVV10 can choose the wrong magnetic order, or give one to a crystal that really has none."], "caution": "The crystal's structure or ground state is in some doubt; see the notes after the results.", "structure": {"cell": {"a": 18.626, "b": 7.759, "c": 9.26, "beta": 97.64}, "sites": [["Ba", "4e", 0, 0.1036, 0.25], ["Ba", "8f", 0.088, 0.3864, 0.9247], ["Ba", "8f", 0.2219, 0.0828, 0.3206], ["Sb", "8f", 0.1067, 0.1888, 0.5869]], "relaxed_in": "r²SCAN+rVV10", "starting_structure": "a calculated one from the Alexandria database"}, "values": {"sites": {"Sb": {"isomer_shift_mm_per_s": 1.04, "quadrupole_coupling_mm_per_s": {"from": -2.78, "to": -2.65}, "Vzz_1e21_V_per_m2": {"from": 6.04, "to": 6.34}, "asymmetry": {"from": 0.62, "to": 0.81}, "contact_hyperfine_field_T": null}}}, "ground_state": {"method": "r²SCAN+rVV10", "program": "dft", "energy_above_hull_meV_per_atom": 25, "magnetic_order": "ferrimagnetic", "kind_of_order_is_decided_in_this_method": false}, "notes_on_the_results": {"notes": ["At Sb the calculation gives a contact hyperfine field of size 0.8 to 3.3 T.", "By Löwdin's projections, Sb's valence shell holds 1.53 s and 3.96 p electrons, of which the p orbital along the axis of Vzz holds 1.30 electrons, and the two across it 1.33 each on average. These counts move charge from anions to cations, so they compare only between sites with like neighbours, and to about 0.03 electron. In our tests an imbalance of under 0.2 electron followed the gradient poorly. In a few test crystals an s electron was worth about −19 mm/s of shift, and a p electron +1.", "The remaining notes are on the crystal's structure and ground state.", "The magnetic order is undecided, since a rougher run with opposed spins, which are slight within the atomic spheres, ended near or below parallel spins and wasn't followed up.", "In its magnetic order, a distortion shifts atoms by up to 0.04 Å, which is averaged out in the structure that is given.", "In r²SCAN+rVV10, a gap as narrow as this crystal's is often half the real one, or less."]}, "run_times": {"this_property": ["r²SCAN+rVV10 single point with electric field gradients (14 atoms, 60 k-points, spin-polarised): 10 min on 16 vCPUs (AMD EPYC).", "r²SCAN+rVV10 single point (14 atoms, 60 k-points, spin-polarised): 9.1 min on 16 vCPUs (AMD EPYC).", "Together these used 5.2 vCPU-hours."]}}